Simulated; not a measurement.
{"step": "SiBrCH3* → SiCH3* + Br*", "face": "tetragonal MoSi₂(110)", "about": "Part of a network of reactions for the thermal atomic layer deposition of MoSi2 on itself. The slab was cut from the crystal at rev-vdW-DF2's lattice (a = 3.215, c = 7.867 Å), and is 6.8 Å thick, with its lowest 50% of atoms held and Mo and Si outermost. In rev-vdW-DF2 its surface energy is 8% above that of the lowest face that was tried, (112), at chemical potentials midway between those of the film's equilibria with its two neighbouring solids. In rev-vdW-DF2's tests of this slab with Cl, CO and an adatom, a finer k-mesh than the energies' moved an energy of adsorption by up to 0.005 eV (0.2%), a wider cell (where the site was the same) by 0.007 eV (0.3%), and more held layers by 0.04 eV (2.1%), where the percentages are of those energies' mean size. The film is taken to be this form of the crystal, though it may grow in another, or be amorphous.", "method": "Plane-wave PAW DFT in our DFT code. rev-vdW-DF2 made the structures and vibrations, from starts that learned potentials proposed, and r²SCAN+rVV10, optB88-vdW and RPBE are single points on those structures. optB88-vdW is close kin to rev-vdW-DF2, so their agreement shows little, and RPBE has no dispersion, so it binds large fragments too weakly. A star marks what is adsorbed. Each fragment is alone in its cell on a clean face, where a film that grows is crowded and rough. Energies are electronic, with no zero-point energy unless they say so. The slab is Mo28Si56, with its lowest 42 atoms held, in a cell of 1.25 nm² by 25 Å, with a dipole correction. Its k-mesh is 2×2 shifted for structures and 3×3 for energies, which are extrapolated from a Gaussian smearing of 0.2 eV. Each energy had a search for lower electronic states. rev-vdW-DF2's also tested for a magnet, and the other methods have spin only where it found one. Wavenumbers are with the slab held still, so by the reduced mass the stretch of a bond to one of its atoms is too low, by up to about half where that atom is much the lighter. Reactants and products are each at their lowest found, and apart, from runs that aren't among those timed here. Atoms count as bonded within 1.22 times the sum of their covalent radii plus 0.1 Å, and hollows of different stacking aren't told apart.", "search": "The learned potential PET-MAD began 18 scans and 40 guesses with the bonds half made, and refined the lowest, which it also tried at 24 other places. Another learned potential climbed from 32 copies of the lowest tops. DFT tried 3 of the lowest paths, and a lower one may exist. Moves between sites and conformers are taken to be faster than the step. One calculator jumped between all these structures, which is the likely cause of any warning on its trajectory's energy.", "known_errors": ["Against 15 barriers of small molecules on Ru, Rh, Ir and NiAl, derived from measurements (three are those of functionals that match molecular beams, one of them RPBE), the mean absolute error was 0.41 eV (46% of the mean size) in rev-vdW-DF2, 0.50 (55%) in r²SCAN+rVV10, 0.35 (39%) in optB88-vdW and 0.16 (18%) in RPBE. On average rev-vdW-DF2 put the 7 from the gas 0.56 eV (77%) too low, the 5 splittings on the surface 0.29 eV (31%) too low and the 3 recombinations 0.28 eV (22%) too high. In rev-vdW-DF2, 29 differences between them of over 0.2 eV (0.87 on average) were 58% off, and 86% had the right sign. So rev-vdW-DF2 missed our pass mark (0.2 eV and 25%, with differences under 50% off and 85% right in sign). RPBE met it. Trends between faces are barely tested. No measured case had a halogen, a precursor or a large ligand, or was on Mo or a silicide.", "A random 162 steps were searched again on PET-MAD alone, about three times as hard and from another seed. In rev-vdW-DF2 its top was over 0.1 eV lower (about 14% of a typical barrier) in 24, and that much higher in 11. Only 10 of the lower ones were converged saddles that lead to the products, and those were at most 0.5 eV lower.", "As a test of the program alone, VASP made r²SCAN+rVV10 single points on the same structures for 1099 steps of smaller fragments without spin. Its barriers differed from our DFT code's by a mean 0.004 eV (0.6% of their mean size), and by at most 0.03."], "outcome": "On the lowest proposed path DFT found no saddle, and its start relaxed straight to the products. The top is no stationary point: DFT relaxed it with its reacting coordinates held where PET-MAD's path was highest, and with springs on any other bond within the adsorbate that was about to part.", "reaction_energy_eV": {"rev-vdW-DF2": -0.55, "r²SCAN+rVV10": -0.67, "optB88-vdW": -0.55, "RPBE": -0.66, "range": "0.12 eV, 20% of their mean size (0.12 eV without RPBE)", "signs": "agree"}, "in_rev-vdW-DF2": {"apart": {"SiBrCH3*": "Si to 1 Mo and 1 Si; Br to 1 Mo", "Br*": "Br to 1 Mo", "SiCH3*": "Si to 2 Mo and 2 Si"}, "along_the_path": {"top": {"eV_against_the_top_on_the_structures_mesh": 0.0, "parting_Si5–Br6_Å": 2.66, "bonded": "Si to 1 Mo and 2 Si; Br to 1 Mo"}, "after": {"eV_against_the_top_on_the_structures_mesh": -0.37, "parting_Si5–Br6_Å": 3.79, "bonded": "Si to 2 Mo and 2 Si; Br to 1 Mo"}}, "at_the_top": {"bonds_to_the_slab_Å": {"Si5–Si(s)": [2.34, 2.62], "Si5–Mo(s)": [2.51], "Br6–Mo(s)": [2.75]}, "own_bonds_Å": {"C1–H2": 1.1, "C1–H3": 1.1, "C1–H4": 1.1, "C1–Si5": 1.89, "Si5–Br6": 2.66}, "bader_charge_e": -0.33, "bader_charges_e": {"C1": -0.7, "H2": 0.03, "H3": 0.03, "H4": 0.03, "Si5": 0.8, "Br6": -0.52}, "work_function_eV": {"clean": 4.45, "with_it": 4.45}, "d_band_centre_of_the_bonded_atoms_when_clean_eV": -0.11, "largest_move_of_a_slab_atom_Å": 0.21, "wavenumbers_cm-1": "24 59 75 81 127 133 143 202 268 685 737 756 1213 1390 1395 2941 3020 3041", "structure_Å": "C1 0.00 0.00 3.51; H2 -0.54 -0.93 3.74; H3 1.08 -0.20 3.46; H4 -0.19 0.73 4.31; Si5 -0.55 0.73 1.86; Br6 -3.12 0.82 2.51; Si(s) 1.05 -0.29 0.05; Si(s) -1.63 0.09 -0.12; Mo(s) 0.13 2.22 -0.04; Mo(s) -4.11 0.73 -0.05"}}, "notes": ["Another path has a saddle in rev-vdW-DF2, at +0.22 eV from this top.", "In rev-vdW-DF2, r²SCAN+rVV10, optB88-vdW, RPBE the top lies below the reactants or the products, so the barrier is at least the rise to the higher of those."], "run_times": ["a search for a fragment's poses with the learned potential PET-MAD (90 atoms): 348 s on 16 vCPUs (Intel Xeon).", "a search for a step's saddles with the learned potential PET-MAD (90 atoms): 851 s on 16 vCPUs (Intel Xeon).", "rev-vdW-DF2 search for a saddle and its ends in our DFT code, with the learned potential PET-MAD choosing the steps (90 atoms): 1,080 s on 16 vCPUs (Intel Xeon).", "rev-vdW-DF2 relaxation of a slab in our DFT code (84 atoms): 23 s on 16 vCPUs (AMD EPYC).", "rev-vdW-DF2 single point on a slab in our DFT code, with a search for lower electronic states, 3 runs (84 to 90 atoms): 23 to 313 s each on 16 vCPUs (AMD EPYC).", "r²SCAN+rVV10 single point on a slab in our DFT code, with a search for lower electronic states, 2 runs (84 to 90 atoms): 89 to 272 s each on 16 vCPUs (AMD EPYC, Intel Xeon).", "optB88-vdW single point on a slab in our DFT code, with a search for lower electronic states, 2 runs (84 to 90 atoms): 34 to 47 s each on 16 vCPUs (AMD EPYC).", "RPBE single point on a slab in our DFT code, with a search for lower electronic states, 2 runs (84 to 90 atoms): 36 to 37 s each on 16 vCPUs (AMD EPYC).", "searches for saddles and their ends with a learned potential, and not DFT (90 atoms): 19 s on one shared H100.", "rev-vdW-DF2 force constants of an adsorbate by finite differences in our DFT code (90 atoms): 1,621 s on 16 vCPUs (Intel Xeon)."]}